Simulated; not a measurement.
{"formula": "SrCaAuAs", "space_group": "F-43m", "property": "relaxed structure and formation energy", "method": {"name": "r²SCAN+rVV10", "program": "our DFT code", "known_error": "On compounds with a large volume per atom in our tests, it missed measured formation enthalpies by 0.06 eV per atom and volumes by 1.7% on average. Its competing phases and elements may have used any of our builds. Put on one zero, their energies agreed within 0.13 meV per atom in nine of ten, but about one magnetic run in fifty ended in another state."}, "notes": ["A learned potential took the relaxation's first steps, and DFT finished it. No distortion of lower symmetry was looked for, except any that an order of spins or orbitals brings, so the crystal may be unstable against one.", "The values with spin–orbit coupling rest on a further run, with no atom moved. All the others leave it out. In our tests on six compounds, our DFT code and VASP differed by 0.01 eV per atom on average in the coupling's effect on the formation energy.", "The hull is built from a list of measured and predicted phases of these elements, in the same method. Most of those were relaxed by a learned potential and then loosely by DFT, which in a few left the potential's cell as it was.", "In our tests the cohesive energies of 22 transition metals missed by 0.4 eV per atom on average, and a compound carries its elements' errors in proportion.", "Our list of phases has no other structure of this formula, so none was compared."], "caution": "Some of these results are doubtful; see the notes after them.", "values": {"formation_energy_eV_per_atom": -1.076, "energy_above_hull_meV_per_atom": 81, "cohesive_energy_eV_per_atom": 3.83, "band_gap_eV": 0.59, "gap_is_direct": false, "least_direct_gap_eV": 0.87, "density_g_per_cm3": 6.6, "volume_Å3_per_atom": 25.14, "magnetic_order": "none", "formation_energy_with_spin_orbit_eV_per_atom": -1.059, "band_gap_with_spin_orbit_eV": 0.51, "least_direct_gap_with_spin_orbit_eV": 0.51, "dimensions_of_bonding": 3, "is_polar": false, "nearest_neighbours_Å": {"Ca–Au": 3.2, "Sr–As": 3.2}, "neighbours": {"Sr": "4 As at 3.20 Å, 4 Au at 3.20 Å and 6 Ca at 3.69 Å [SrAs₄ tetrahedron]", "Ca": "4 Au at 3.20 Å, 4 As at 3.20 Å and 6 Sr at 3.69 Å [CaAs₄ tetrahedron]", "Au": "4 Ca at 3.20 Å and 4 Sr at 3.20 Å", "As": "4 Sr at 3.20 Å and 4 Ca at 3.20 Å [AsSr₄Ca₄ cube]"}, "lowest_mixture_of_other_formulas": [{"formula": "SrCa2As2", "space_group": "P-3m1", "share_of_atoms": 0.625, "formation_energy_eV_per_atom": -1.4, "structure_is_by_analogy": true}, {"formula": "SrAu2", "space_group": "Imma", "share_of_atoms": 0.375, "formation_energy_eV_per_atom": -0.754, "structure_is_from": "the Materials Project"}], "energy_above_that_mixture_meV_per_atom": 81}, "structure": {"cell": {"a": 7.382}, "sites": [["Sr", "4a", 0, 0, 0], ["Ca", "4b", 0.5, 0.5, 0.5], ["Au", "4c", 0.25, 0.25, 0.25], ["As", "4d", 0.75, 0.75, 0.75]], "relaxed_in": "r²SCAN+rVV10", "before_relaxation": {"source": "a calculated one from the Alexandria database", "space_group": "F-43m", "cell": {"a": 7.476}, "sites": [["Sr", "4a", 0, 0, 0], ["Ca", "4b", 0.5, 0.5, 0.5], ["Au", "4c", 0.25, 0.25, 0.25], ["As", "4d", 0.75, 0.75, 0.75]]}}, "notes_on_the_results": {"notes": ["With a gap as narrow as this crystal's, r²SCAN+rVV10 can put the wrong valley lowest, as it does in Ge.", "Through its 4 As, Sr shares edges with 6 Ca, and corners with 12 Sr (Sr–As–Sr 109°) and 4 Ca. Through its 4 As, Ca shares edges with 6 Sr, and corners with 4 Sr and 12 Ca (Ca–As–Ca 109°). That count leaves out Au.", "The formation energy is relative to fcc Sr (ferromagnetic in r²SCAN+rVV10, unlike the real metal; the moments lower that metal by about 8 meV per Sr atom), fcc Ca, fcc Au and grey As.", "No moments survive from a start with parallel spins.", "The band gap is indirect, from L to a point near k = (0.42, 0, 0). The least direct gap lies at L. Here k is in the reciprocal axes of the conventional cell.", "At its size, the gap in r²SCAN+rVV10 is typically 20 to 40% too narrow, by our tests, and can be under half the real one."]}, "run_times": {"relaxation_and_ground_state": ["The learned potential PET-MAD, first guess at the structure, which DFT may not use (4 atoms): 16 s on 4 vCPUs (AMD EPYC).", "Our DFT code, r²SCAN+rVV10 single point, 4 runs (4 atoms): from 6 s (5×5×5 k-mesh) to 12 s (8×8×8 k-mesh) on 4 vCPUs (AMD EPYC), summing to 33 s.", "Our DFT code, r²SCAN+rVV10 relaxation (4 atoms, 6×6×6 k-mesh, 4 steps): 10 s on 4 vCPUs (AMD EPYC).", "Our DFT code, r²SCAN+rVV10 single point with band energies, 3 runs (4 atoms, 6×6×6 k-mesh): from 6 s (bands at 6 k-points) to 11 s (bands at 53 k-points) on 4 vCPUs (AMD EPYC), summing to 25 s.", "Our DFT code, r²SCAN+rVV10+SOC single point with band energies (4 atoms, 5×5×5 k-mesh, bands at 9 k-points): 12 s on 4 vCPUs (AMD EPYC).", "Together these used 6.4 vCPU-minutes."]}}